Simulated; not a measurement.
{"material": "amorphous SiO₂/largely crystalline HfO₂ with an oxide layer of 75% Ge and 25% Th", "family": "dipole layers between amorphous silica and largely crystalline hafnia", "design": {"dopant": "Ge", "codopant": "Th", "share": 25}, "added_cations_1e14_per_cm2": {"Ge": 5.44, "Th": 1.81}, "method": "Learned potentials made this structure. NEP89 quenched the two films, and PET-MAD relaxed them, and then, with every mass set to 25 u, melted the middle of the stack at 5000 K, held it at 3200 K for 4.5 ps, cooled it to 1400 K in 9 ps and then to 100 K, and relaxed it. r²SCAN at 500 eV (PAW, Γ point, dipole correction) then relaxed it for up to 12 steps, towards 0.12 eV/Å. Atoms tagged 0 stayed where the potentials put them, and those tagged 2 moved as one body. The undoped stacks' and crystalline oxides' values were calculated beforehand in the DFT code, with the same PAW files. A threshold shift is the vacuum step of a blank, which is the same stack with a layer of HfO₂, less this stack's.", "check_against_measurements": "This method missed its check: for six elements, differences between mean shifts were 0.32 V off, where 0.25 was allowed and predicting no change gives 0.44. That supports a large change's direction, and not its size. The other quantities are unchecked. No measured shift was compared for Ge. No measured shift was compared for Th.", "limits": "There is no silicon channel, gate metal or fixed charge, and the layer was put at the interface by hand. The potentials have no explicit long-range electrostatics. PET-MAD's energies favour large dipoles more than r²SCAN's do, so it probably exaggerates differences between layers. The slab's free faces can set its gap. The melt's height is fixed by an assumed volume for each oxide, which the added thickness mostly repeats.", "note": "This is one small glass. Its step scatters from glass to glass by 0.6 to 1.2 V, depending on the layer, so only the mean of many is a prediction. A state's shares are as the DFT code divides it among the atoms, and another division would give other shares.", "zero_of_the_shifts": "The blank only adds HfO₂ to HfO₂, which should shift nothing, yet its vacuum step lies 0.26 ± 0.05 V from that of the stack with no layer, for an unknown cause. So the zero of these shifts is unsure by about that much, and those from the blank were mostly more negative than the measured ones. This layer's mean shift is negative from the blank and positive from the stack with no layer, so the calculation doesn't show which way it moves a threshold.", "threshold_shift_of_all_cells_V": {"mean": -0.106, "standard_error": 0.07, "cells": 124, "mean_from_the_stack_with_no_layer": 0.166}, "r2SCAN": {"vacuum_step_hafnia_less_silica_eV": -0.202, "slab_gap_eV": 3.545, "highest_filled_state_shares": {"Si": 0.0, "O": 0.95, "Hf": 0.05, "Ge": 0.0, "Th": 0.0}, "lowest_empty_state_shares": {"Si": 0.06, "O": 0.6, "Hf": 0.13, "Ge": 0.17, "Th": 0.03}, "threshold_shift_V": -1.425, "largest_force_left_eV_per_angstrom": 0.117, "dopants": {"Ge": {"effective_coordination_number": 4.28, "oxygen_bond_angstrom": 1.779, "share_of_its_oxygens_on_Si": 0.29, "share_of_its_oxygens_on_Hf": 0.62}, "Th": {"effective_coordination_number": 5.87, "oxygen_bond_angstrom": 2.356, "share_of_its_oxygens_on_Si": 0.0, "share_of_its_oxygens_on_Hf": 0.92}}, "Si_O_Si_bridges": 43, "oxygens_on_one_Si": 10, "O_O_bonds": 0}, "structure_from_the_learned_potentials": {"cell_angstrom": [10.5, 10.5, 29.0], "elements": "Si Si O O Si O O Si O Si Si Si O O O O Si Si O O O O Si O O O O O Si O Si O O O O O Si O Si O Si O O O O O O O O O Si O Si Si Si Si O Si O O O O O Si Si O O O O O O Si O O O O O O Hf O O O O O Hf O O Hf O Hf O O Hf O O O Hf Hf O Hf Hf O O Hf O O O O Hf Hf O Hf Hf Hf O O O O Hf O O O O O O O Hf O Hf Hf O O Hf O O O O Hf Hf Hf O Hf O O O Ge Th O O Ge O O O O Ge O Ge Ge O O O O O Th O Ge O O", "tags": "100111101110010111010010101001011010100111000111111010001110000100111010112212212112222221111121121222211212222121211112221111112122212121211122111111111111111111111111", "positions_angstrom": [[6.684, 3.445, 13.268], [10.06, 7.42, 6.163], [2.42, 7.739, 7.301], [3.891, 7.858, 9.495], [8.374, 1.622, 11.435], [0.568, 3.602, 9.287], [6.437, 6.441, 9.203], [6.4, 3.985, 6.709], [4.886, 0.389, 10.662], [2.191, 1.579, 11.905], [5.928, 9.898, 14.852], [7.18, 6.887, 5.856], [9.618, 8.591, 7.214], [3.596, 1.191, 12.617], [2.889, 2.609, 8.225], [0.588, 9.66, 9.746], [9.998, 4.228, 10.366], [7.364, 5.099, 9.277], [6.654, 5.325, 5.766], [8.654, 7.099, 12.989], [2.307, 5.9, 5.505], [6.117, 7.909, 5.126], [5.198, 4.687, 11.047], [0.992, 3.598, 6.699], [4.103, 4.241, 9.922], [8.722, 7.001, 5.297], [9.624, 7.974, 10.864], [6.251, 1.048, 8.273], [8.091, 9.01, 7.579], [7.59, 4.756, 12.953], [3.432, 8.661, 8.151], [2.183, 1.182, 10.335], [0.681, 7.415, 12.986], [0.709, 1.144, 8.147], [6.624, 4.231, 10.42], [4.889, 4.062, 7.279], [9.958, 6.883, 12.018], [2.571, 5.163, 7.98], [4.986, 8.916, 5.751], [1.102, 0.517, 12.509], [1.61, 0.238, 9.143], [9.219, 0.185, 11.401], [0.806, 8.001, 5.259], [0.138, 6.085, 6.924], [6.625, 2.439, 6.128], [3.554, 5.927, 18.427], [7.229, 1.198, 10.42], [5.768, 7.042, 13.703], [9.319, 2.887, 11.027], [8.916, 5.222, 9.652], [5.415, 7.469, 9.978], [2.778, 10.134, 8.144], [9.564, 9.498, 10.297], [1.266, 2.675, 8.034], [3.678, 4.028, 8.345], [6.469, 0.862, 6.648], [5.087, 6.358, 11.222], [4.554, 10.462, 12.199], [7.537, 2.146, 12.768], [7.447, 4.266, 7.908], [7.717, 10.283, 6.592], [4.834, 8.659, 7.357], [3.55, 8.438, 5.064], [6.201, 0.176, 9.732], [1.484, 5.181, 6.754], [7.299, 7.582, 7.342], [3.829, 9.001, 12.283], [8.412, 9.592, 9.1], [10.285, 1.818, 14.787], [5.354, 0.035, 5.723], [6.176, 8.953, 9.938], [2.321, 7.546, 5.686], [6.523, 4.568, 17.73], [3.136, 5.881, 13.514], [3.683, 4.328, 23.885], [6.128, 7.822, 23.932], [6.153, 0.57, 15.909], [6.448, 6.07, 22.12], [7.565, 0.822, 22.4], [2.453, 7.888, 20.138], [3.727, 6.067, 21.924], [2.035, 0.911, 19.996], [0.005, 9.167, 19.614], [8.982, 9.57, 21.923], [7.565, 4.321, 22.406], [8.936, 7.823, 23.881], [3.682, 0.823, 23.875], [2.316, 7.819, 22.402], [6.123, 0.818, 23.925], [2.239, 4.241, 13.99], [4.469, 9.129, 15.22], [3.233, 3.066, 18.204], [8.636, 9.458, 19.747], [6.428, 7.379, 17.594], [8.929, 0.824, 23.877], [7.174, 8.873, 15.058], [8.084, 7.916, 16.531], [10.23, 6.07, 23.509], [7.646, 1.683, 17.716], [2.316, 4.322, 22.406], [4.981, 9.568, 23.504], [6.447, 2.572, 22.118], [1.202, 9.571, 22.122], [3.914, 7.655, 13.712], [2.322, 0.55, 15.089], [6.127, 4.317, 23.936], [5.582, 9.622, 18.859], [8.975, 2.576, 21.924], [4.978, 6.069, 23.512], [2.313, 0.822, 22.405], [3.726, 2.578, 21.926], [1.822, 6.121, 19.294], [7.568, 7.82, 22.406], [1.34, 2.742, 19.239], [1.197, 6.07, 22.115], [7.703, 0.668, 20.293], [3.293, 3.196, 15.298], [7.779, 7.772, 20.205], [7.42, 6.059, 19.165], [8.934, 4.328, 23.882], [3.729, 9.568, 21.92], [1.196, 2.571, 22.115], [1.207, 10.044, 17.232], [0.499, 4.55, 18.62], [7.506, 4.323, 20.214], [9.89, 2.022, 19.05], [10.427, 5.442, 16.852], [1.042, 6.865, 17.709], [10.228, 9.57, 23.511], [4.789, 7.769, 18.621], [0.878, 7.818, 23.932], [0.872, 0.822, 23.934], [4.978, 2.571, 23.511], [5.545, 6.312, 19.788], [0.876, 4.318, 23.932], [8.549, 9.522, 17.664], [3.685, 7.821, 23.874], [1.806, 9.596, 19.145], [10.227, 2.571, 23.509], [5.734, 0.771, 17.868], [5.759, 2.265, 19.24], [7.958, 2.458, 19.548], [6.452, 9.569, 22.112], [8.975, 6.072, 21.924], [2.206, 8.254, 15.067], [0.785, 0.556, 14.184], [9.654, 1.176, 16.806], [7.547, 5.975, 15.449], [3.254, 8.74, 17.692], [2.866, 2.222, 16.644], [0.884, 4.911, 15.187], [3.751, 0.745, 17.112], [8.818, 6.386, 17.8], [10.449, 5.376, 11.523], [2.775, 9.684, 16.237], [1.84, 3.076, 12.389], [0.5, 8.043, 14.606], [7.343, 4.317, 16.202], [1.181, 2.242, 17.203], [5.245, 3.828, 12.474], [9.877, 7.234, 15.638], [2.358, 4.26, 20.291], [8.984, 3.797, 16.538], [4.64, 4.168, 19.623], [5.782, 10.377, 13.288], [7.312, 6.296, 13.711], [10.313, 9.668, 14.677], [6.494, 3.43, 14.909]]}, "structure_after_r2SCAN": {"cell_angstrom": [10.5, 10.5, 29.0], "elements": "Si Si O O Si O O Si O Si Si Si O O O O Si Si O O O O Si O O O O O Si O Si O O O O O Si O Si O Si O O O O O O O O O Si O Si Si Si Si O Si O O O O O Si Si O O O O O O Si O O O O O O Hf O O O O O Hf O O Hf O Hf O O Hf O O O Hf Hf O Hf Hf O O Hf O O O O Hf Hf O Hf Hf Hf O O O O Hf O O O O O O O Hf O Hf Hf O O Hf O O O O Hf Hf Hf O Hf O O O Ge Th O O Ge O O O O Ge O Ge Ge O O O O O Th O Ge O O", "tags": "100111101110010111010010101001011010100111000111111010001110000100111010112212212112222221111121121222211212222121211112221111112122212121211122111111111111111111111111", "positions_angstrom": [[6.68, 3.371, 13.226], [10.06, 7.42, 6.163], [2.42, 7.739, 7.301], [3.893, 7.831, 9.472], [8.387, 1.564, 11.427], [0.57, 3.588, 9.277], [6.433, 6.418, 9.184], [6.4, 3.985, 6.709], [4.882, 0.337, 10.614], [2.228, 1.47, 11.874], [5.999, 9.7, 14.736], [7.18, 6.887, 5.856], [9.618, 8.591, 7.214], [3.637, 1.097, 12.586], [2.889, 2.609, 8.225], [0.576, 9.624, 9.7], [9.996, 4.18, 10.361], [7.361, 5.082, 9.282], [6.654, 5.325, 5.766], [8.65, 7.014, 12.908], [2.307, 5.9, 5.505], [6.117, 7.909, 5.126], [5.193, 4.658, 11.04], [0.992, 3.598, 6.699], [4.099, 4.231, 9.911], [8.722, 7.001, 5.297], [9.624, 7.917, 10.804], [6.251, 1.048, 8.273], [8.091, 9.01, 7.579], [7.601, 4.666, 12.907], [3.432, 8.661, 8.151], [2.209, 1.134, 10.298], [0.688, 7.372, 12.908], [0.709, 1.144, 8.147], [6.616, 4.208, 10.405], [4.889, 4.062, 7.279], [9.966, 6.827, 11.965], [2.571, 5.163, 7.98], [4.986, 8.916, 5.751], [1.171, 0.356, 12.435], [1.597, 0.215, 9.125], [9.23, 0.127, 11.395], [0.806, 8.001, 5.259], [0.138, 6.085, 6.924], [6.625, 2.439, 6.128], [3.632, 5.694, 18.331], [7.244, 1.15, 10.407], [5.769, 6.901, 13.627], [9.32, 2.829, 10.997], [8.912, 5.183, 9.654], [5.412, 7.442, 9.963], [2.778, 10.134, 8.144], [9.568, 9.452, 10.284], [1.266, 2.675, 8.034], [3.678, 4.028, 8.345], [6.469, 0.862, 6.648], [5.075, 6.332, 11.196], [4.576, 10.358, 12.146], [7.539, 2.07, 12.744], [7.447, 4.266, 7.908], [7.717, 10.283, 6.592], [4.834, 8.659, 7.357], [3.55, 8.438, 5.064], [6.211, 0.144, 9.718], [1.484, 5.181, 6.754], [7.299, 7.582, 7.342], [3.83, 8.912, 12.188], [8.404, 9.579, 9.096], [10.34, 1.712, 14.671], [5.354, 0.035, 5.723], [6.192, 8.915, 9.92], [2.321, 7.546, 5.686], [6.562, 4.391, 17.65], [3.134, 5.755, 13.425], [3.833, 4.075, 23.755], [6.278, 7.57, 23.802], [6.257, 0.362, 15.794], [6.598, 5.818, 21.99], [7.715, 0.57, 22.27], [2.644, 7.655, 20.0], [3.877, 5.814, 21.794], [2.115, 0.661, 19.849], [0.117, 8.88, 19.476], [9.132, 9.317, 21.793], [7.715, 4.069, 22.276], [9.086, 7.57, 23.751], [3.832, 0.57, 23.745], [2.466, 7.567, 22.272], [6.273, 0.565, 23.795], [2.259, 4.116, 13.936], [4.519, 8.968, 15.086], [3.336, 2.808, 18.064], [8.757, 9.219, 19.658], [6.473, 7.195, 17.527], [9.079, 0.572, 23.747], [7.234, 8.657, 14.935], [8.108, 7.738, 16.472], [10.38, 5.817, 23.379], [7.739, 1.487, 17.595], [2.466, 4.069, 22.276], [5.131, 9.316, 23.374], [6.597, 2.32, 21.988], [1.352, 9.318, 21.992], [3.925, 7.524, 13.589], [2.374, 0.428, 15.021], [6.277, 4.065, 23.806], [5.647, 9.422, 18.748], [9.125, 2.323, 21.794], [5.128, 5.816, 23.382], [2.463, 0.57, 22.274], [3.876, 2.326, 21.796], [1.91, 5.881, 19.21], [7.718, 7.567, 22.276], [1.449, 2.498, 19.113], [1.347, 5.817, 21.985], [7.833, 0.428, 20.169], [3.332, 3.049, 15.197], [7.871, 7.551, 20.099], [7.496, 5.846, 19.085], [9.084, 4.075, 23.752], [3.879, 9.315, 21.79], [1.346, 2.318, 21.985], [1.307, 9.837, 17.128], [0.59, 4.325, 18.509], [7.639, 4.096, 20.09], [9.988, 1.79, 18.91], [10.481, 5.274, 16.797], [1.131, 6.673, 17.649], [10.378, 9.317, 23.381], [4.833, 7.558, 18.578], [1.028, 7.566, 23.802], [1.022, 0.57, 23.803], [5.128, 2.318, 23.381], [5.627, 6.078, 19.695], [1.026, 4.066, 23.802], [8.609, 9.344, 17.579], [3.835, 7.568, 23.744], [1.904, 9.341, 19.02], [10.377, 2.318, 23.379], [5.828, 0.561, 17.758], [5.878, 2.04, 19.138], [8.057, 2.224, 19.441], [6.602, 9.316, 21.982], [9.125, 5.82, 21.793], [2.247, 8.134, 14.95], [0.838, 0.439, 14.106], [9.733, 0.958, 16.706], [7.572, 5.834, 15.389], [3.355, 8.503, 17.55], [2.926, 1.984, 16.488], [0.899, 4.78, 15.1], [3.851, 0.523, 16.97], [8.881, 6.213, 17.714], [10.47, 5.32, 11.489], [2.872, 9.511, 16.135], [1.834, 2.952, 12.341], [0.527, 7.931, 14.556], [7.388, 4.167, 16.128], [1.255, 2.035, 17.076], [5.239, 3.773, 12.442], [9.93, 7.093, 15.581], [2.472, 4.003, 20.158], [9.025, 3.656, 16.441], [4.742, 3.936, 19.486], [5.842, 10.218, 13.179], [7.332, 6.207, 13.669], [10.354, 9.564, 14.635], [6.481, 3.321, 14.856]]}, "run_times": ["melt and quench of 2 cells with the learned potential PET-MAD, 64 runs (168 atoms): 2,076 to 5,942 s each on 4 vCPUs (AMD EPYC, Intel Xeon).", "r²SCAN relaxation, 127 runs (168 atoms): 163 to 1,431 s each on 16 vCPUs (AMD EPYC, Intel Xeon).", "HSE06 single point, 4 runs (168 atoms): 518 to 877 s each on 16 vCPUs (AMD EPYC, Intel Xeon)."]}